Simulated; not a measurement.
{"material": "amorphous Ta₆₉Ti₁₉Sr₁₂ oxide", "family": "amorphous high-κ oxides", "design": {"base": "Ta", "second": "Ti", "second_percent": 19, "third": "Sr", "third_percent": 12, "fourth": null, "fourth_percent": 0, "nitrogen": 0}, "nominal_atomic_percent": {"O": 68.99, "Sr": 3.72, "Ta": 21.4, "Ti": 5.89}, "method": "One cell of this glass, which learned potentials quenched from the melt and DFT then relaxed. One cell's values scatter about the glass's. Springs kept the hot anions from pairing. So fast a quench leaves more disorder than a real glass has, and the composition may really crystallise or unmix. VASP then calculated the cells in r²SCAN+rVV10 at one k-point, without spin. A cell counts as relaxed if no force is over 0.15 eV/Å. A learned potential proposes how the ions follow a strain or a field, and directions in which it slides are pinned. That can leave one cell's modulus a fifth too high. The moduli are Voigt's averages, an upper bound. Neighbours are counted within 1.32 times the cation's usual distance to its three nearest anions, and their means are over the cations. The mean bond length averages each kind of bond's median. The formation energy is from the elements' crystals and molecules, whose runs had their own cutoff and k-meshes, with no correction. The electrons' responses are plain r²SCAN's. The spectrum is of independent electrons on a finer mesh, with the empty bands raised by HSE06's shift. Tauc's line is fitted where α is 30,000 to 200,000 per cm, and no gap is given where it ends well below the cells' lowest transitions. The index is at 633 nm, from ε∞ in a finite field, with that spectrum's dispersion.", "check_against_measurements": {"summary": "Against measurements on dense films and bulk glasses of oxides and oxynitrides, this method's mean error, and its root-mean-square error in a change, were: density 1% low and 5% (45 cases); Young's modulus 18% low and 21% (29 cases); index 1% high and 3% (34 cases); dielectric constant κ 3% low and 37% (76 cases); Tauc gap 13% low and 23% (31 cases, and 1 with no value). Over amorphous materials of all sorts, they were 1% high and 2% for 50 bond lengths, and 1% high and 13% for 53 coordination numbers. No formation energy or thermal conductivity was compared.", "properties": {"density": {"bar": "met", "least_change_taken_as_resolved": "12%"}, "Young's modulus": {"bar": "missed, with an error in a change of 21% (23% among films), against a bar of 11% and 64% for predicting no change", "least_change_taken_as_resolved": "26%"}, "refractive index": {"bar": "missed, with an error in a change of 4.1% among films, against a bar of 3.5% and 19% for predicting no change", "least_change_taken_as_resolved": "7%"}, "dielectric constant κ": {"bar": "missed, with an error in a change of 37% (45% among films), against a bar of 15% and 90% for predicting no change", "least_change_taken_as_resolved": "57%"}, "Tauc gap": {"bar": "missed, with an error in a change of 23%, against a bar of 9% and 39% for predicting no change", "least_change_taken_as_resolved": "26%"}, "mean bond length": {"bar": "missed, with an error in a change of 2.7% among films, against a bar of 2% and 22% for predicting no change", "least_change_taken_as_resolved": "4%"}, "mean coordination number": {"bar": "missed, with an error in a change of 13% (15% among films), against a bar of 10% and 69% for predicting no change", "least_change_taken_as_resolved": "17%"}}}, "atoms_in_the_cell": {"O": 71, "Sr": 4, "Ta": 22, "Ti": 6}, "density_g_per_cm3": 6.363, "youngs_modulus_gpa": 71.63, "mean_coordination": 5.594, "mean_bond_length_angstrom": 2.026, "formation_energy_ev_per_atom": -3.101, "static_dielectric_constant": 16.324, "refractive_index": 2.038, "tauc_gap_ev": 4.533, "bulk_modulus_gpa": 56.148, "shear_modulus_gpa": 27.82, "electronic_dielectric_constant": 3.982, "hse06_gap_between_levels_at_gamma_ev": 4.729, "failures": [], "structure_from_the_learned_potential": {"cubic_cell_side_angstrom": 11.487, "positions_angstrom": {"O": [[4.211, 2.645, 10.866], [3.966, 3.221, 7.548], [4.442, 5.32, 0.629], [2.436, 7.816, 9.793], [1.149, 9.88, 0.419], [2.754, 5.023, 10.075], [4.37, 0.384, 8.398], [10.521, 2.954, 1.386], [10.568, 4.431, 8.868], [8.718, 10.336, 11.417], [9.113, 4.824, 11.389], [4.956, 10.733, 6.124], [9.265, 10.187, 2.524], [9.107, 7.326, 6.814], [8.193, 1.096, 1.129], [7.279, 10.835, 4.622], [10.985, 0.285, 1.007], [9.642, 1.205, 3.488], [2.417, 11.189, 5.282], [4.322, 6.038, 4.158], [1.618, 4.135, 0.79], [2.341, 7.006, 0.873], [8.626, 5.037, 7.747], [7.08, 7.886, 8.935], [0.514, 2.702, 10.506], [5.684, 1.941, 5.931], [3.344, 9.666, 1.612], [10.238, 8.472, 11.379], [6.591, 10.82, 1.959], [2.276, 8.019, 3.574], [10.809, 5.869, 1.713], [10.398, 10.382, 6.469], [2.359, 0.658, 10.283], [7.297, 3.717, 1.354], [2.512, 0.905, 1.676], [3.83, 7.122, 7.651], [0.417, 3.088, 5.849], [1.084, 2.532, 2.997], [7.233, 2.685, 8.208], [5.919, 5.066, 8.516], [6.331, 4.589, 5.942], [8.603, 5.231, 4.891], [1.975, 1.081, 7.487], [11.44, 8.199, 8.004], [8.739, 2.596, 10.243], [9.465, 7.015, 9.56], [4.977, 7.025, 10.156], [6.443, 0.965, 10.374], [0.772, 0.082, 3.461], [1.535, 5.328, 3.393], [10.495, 3.985, 3.63], [0.924, 6.01, 8.348], [8.946, 9.743, 8.814], [2.504, 4.935, 5.977], [0.043, 8.87, 2.406], [1.825, 7.503, 6.003], [8.06, 7.231, 0.24], [4.082, 3.158, 2.363], [0.087, 5.896, 10.798], [4.228, 0.426, 3.618], [2.322, 9.602, 7.636], [10.553, 1.753, 8.437], [6.558, 9.454, 10.785], [10.94, 5.587, 6.248], [0.202, 11.085, 9.213], [1.435, 3.269, 8.356], [9.228, 2.842, 6.451], [4.558, 11.191, 11.375], [6.408, 7.201, 6.518], [2.904, 2.244, 5.054], [6.808, 1.598, 3.561]], "Sr": [[6.665, 5.325, 11.052], [0.589, 9.513, 4.856], [6.019, 4.063, 3.507], [7.613, 9.349, 6.685]], "Ta": [[6.899, 11.086, 0.152], [3.511, 3.724, 0.771], [1.993, 7.599, 7.937], [10.311, 6.315, 8.001], [8.079, 0.228, 3.019], [10.291, 4.051, 5.449], [2.216, 3.197, 6.522], [2.675, 11.12, 0.433], [8.273, 8.563, 10.432], [5.599, 6.874, 8.279], [9.172, 3.068, 8.397], [0.875, 1.448, 9.111], [1.897, 8.508, 1.804], [10.669, 9.921, 8.183], [5.659, 0.481, 4.762], [8.777, 2.916, 0.603], [0.332, 4.368, 2.292], [3.211, 11.094, 6.991], [5.797, 3.385, 7.221], [10.51, 9.937, 1.123], [2.629, 6.318, 4.601], [0.91, 4.503, 9.906]], "Ti": [[9.963, 6.363, 0.126], [11.227, 1.307, 2.55], [2.416, 1.038, 3.738], [7.835, 5.924, 6.294], [3.345, 6.59, 10.823], [4.634, 1.02, 10.061]]}}, "structure_relaxed_by_dft": {"cubic_cell_side_angstrom": 11.451, "positions_angstrom": {"O": [[4.264, 2.669, 10.808], [3.957, 3.194, 7.567], [4.431, 5.315, 0.669], [2.413, 7.8, 9.791], [1.138, 9.877, 0.431], [2.769, 5.006, 10.077], [4.373, 0.358, 8.356], [10.493, 2.963, 1.381], [10.548, 4.385, 8.851], [8.676, 10.292, 11.411], [9.082, 4.806, 11.361], [4.908, 10.652, 6.069], [9.258, 10.166, 2.545], [9.051, 7.29, 6.813], [8.139, 1.09, 1.133], [7.277, 10.825, 4.636], [10.926, 0.311, 0.955], [9.622, 1.243, 3.48], [2.376, 11.146, 5.257], [4.33, 6.042, 4.12], [1.591, 4.122, 0.75], [2.29, 6.94, 0.896], [8.619, 4.986, 7.707], [7.056, 7.901, 8.891], [0.483, 2.655, 10.495], [5.638, 1.885, 5.954], [3.369, 9.594, 1.523], [10.225, 8.452, 11.302], [6.576, 10.772, 1.993], [2.277, 8.026, 3.569], [10.785, 5.872, 1.71], [10.358, 10.366, 6.453], [2.398, 0.651, 10.222], [7.252, 3.693, 1.336], [2.494, 0.925, 1.63], [3.812, 7.147, 7.642], [0.416, 3.112, 5.872], [1.078, 2.524, 2.983], [7.217, 2.638, 8.179], [5.921, 5.051, 8.488], [6.296, 4.55, 5.902], [8.571, 5.213, 4.876], [1.977, 1.093, 7.447], [11.379, 8.151, 7.987], [8.74, 2.55, 10.204], [9.398, 6.961, 9.537], [4.971, 7.007, 10.144], [6.469, 0.961, 10.295], [0.777, 0.06, 3.392], [1.542, 5.313, 3.388], [10.468, 3.984, 3.627], [0.931, 5.973, 8.337], [8.93, 9.723, 8.807], [2.538, 4.926, 5.972], [0.024, 8.819, 2.374], [1.811, 7.488, 5.991], [8.044, 7.216, 0.265], [4.036, 3.139, 2.349], [0.082, 5.896, 10.749], [4.193, 0.402, 3.574], [2.274, 9.589, 7.648], [10.535, 1.704, 8.375], [6.519, 9.416, 10.777], [10.91, 5.602, 6.226], [0.225, 11.03, 9.229], [1.455, 3.264, 8.377], [9.19, 2.789, 6.402], [4.612, 11.222, 11.372], [6.363, 7.172, 6.496], [2.894, 2.233, 5.037], [6.77, 1.606, 3.556]], "Sr": [[6.64, 5.316, 11.039], [0.535, 9.485, 4.798], [5.98, 4.116, 3.462], [7.571, 9.344, 6.672]], "Ta": [[6.843, 11.063, 0.17], [3.501, 3.715, 0.746], [1.964, 7.585, 7.922], [10.296, 6.269, 7.998], [8.06, 0.24, 3.014], [10.237, 4.052, 5.442], [2.222, 3.183, 6.525], [2.698, 11.082, 0.413], [8.236, 8.541, 10.4], [5.574, 6.863, 8.264], [9.155, 3.028, 8.349], [0.883, 1.427, 9.091], [1.884, 8.474, 1.79], [10.648, 9.898, 8.166], [5.634, 0.473, 4.736], [8.752, 2.911, 0.587], [0.332, 4.359, 2.281], [3.191, 11.052, 6.958], [5.784, 3.369, 7.208], [10.47, 9.923, 1.099], [2.635, 6.31, 4.589], [0.917, 4.463, 9.921]], "Ti": [[9.936, 6.362, 0.124], [11.188, 1.304, 2.515], [2.414, 1.032, 3.713], [7.807, 5.922, 6.285], [3.333, 6.59, 10.814], [4.673, 1.045, 9.998]]}}, "run_times": ["melt and quench on the learned potential PET-MAD-S 1.6 (with VASP's single points, to correct its pressure), 6 runs (101 to 103 atoms): 7,374 to 8,135 s each on 4 vCPUs (AMD EPYC, Intel Xeon).", "r²SCAN+rVV10 relaxation in VASP, 6 runs (101 to 103 atoms): 681 to 3,503 s each on 16 vCPUs (AMD EPYC, Intel Xeon).", "r²SCAN response to a field in VASP, 4 runs (101 to 103 atoms): 2,038 to 3,167 s each on 16 vCPUs (AMD EPYC, Intel Xeon).", "r²SCAN+rVV10 force constants in VASP, 4 runs (101 to 103 atoms): 759 to 987 s each on 16 vCPUs (AMD EPYC, Intel Xeon).", "r²SCAN+rVV10 elastic constants in VASP, 6 runs (101 to 103 atoms): 1,144 to 2,210 s each on 16 vCPUs (AMD EPYC, Intel Xeon).", "HSE06 levels in VASP, 4 runs (101 to 103 atoms): 223 to 491 s each on 16 vCPUs (AMD EPYC, Intel Xeon).", "r²SCAN optical spectrum in VASP, 4 runs (101 to 103 atoms): 875 to 1,400 s each on 16 vCPUs (AMD EPYC)."]}